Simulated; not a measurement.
{"film": "amorphous In–Ga oxide (In:Ga = 3:1)", "defect": "one added H", "series": "Added H atoms in amorphous In–Ga oxide (In:Ga = 3:1), from site to site", "method": "Plane-wave PAW DFT in our DFT code, at the one k-point (¼, ¼, ¼) and at the film's own fixed lattice. r²SCAN found the structures, with the middle of a smooth cutoff at 330 eV in the searches and then at 540 eV. HSE06, DD-PBE0 and HISS are single points at those structures, at 510 eV. DD-PBE0 has 1/ε∞ = 0.255 of exact exchange, by the film's calculated ε∞, and HISS is a double range-separated hybrid. An even number of electrons was relaxed without spin, and then tested for a lower magnetic state in r²SCAN, but in the hybrids only at saddles with a narrow gap. \"HSE06, relaxed\" is no single point, but has each structure converged again in HSE06. At each charge DFT relaxed starting structures about the site, and for a full shell that stayed there a learned potential proposed more. The lowest form at the site was taken, which needn't be the lowest in the cell. Where hops were searched, it then settled, step by step, into any lower minimum that it reaches with its electrons kept, either over less than 0.2 eV or, if that minimum is no hop away, by a way no higher than its lowest hop. Values are for the settled form unless they say otherwise. H was searched throughout one sphere, of radius 3.5 Å about an O, so its forms lie at different places. At +1 it's a hydroxyl. At −1 it was searched as H⁻ on metal, and separately as a hydroxyl beside two electrons that metals trap within 4.2 Å of the H, and a level takes the lower of those in each method unless it says otherwise. That second search mostly began by drawing two metals together as the O between them made way. It had no learned potential, hops or settling, so how fast its form arises is unknown, and charge 0 wasn't started from it. A formation energy has the Fermi level at the conduction edge, counts O from ½O₂ and H from ½H₂ at rest, and has Kumagai and Oba's correction for a charge's images. A level (q/q′) is the Fermi level at which those charges tie. Levels are counted from the same method's conduction edge in the perfect cell, with its atoms at rest, so a negative one is in the gap and a positive one in the band. That edge is at Γ, from a 2×2×2 mesh. Electrons that spread over more than a quarter of the atoms are the band's, and give no value. Atoms' shares and charges, lengths and harmonic wavenumbers are r²SCAN's. A free energy adds the ideal gas and three modes for each atom that comes or goes, and no other change in the film's vibrations or edges. To see whether the glass itself had relaxed, each full shell's form was undone, with any missing O put back in the best of up to 25 holes. A form one hop away wasn't, and may include such a gain. It's the end of one of the lowest few hops, and others may end lower. In, Ga and Zn count as bonded to O within 2.65, 2.35 and 2.5 Å, and to H within 2.45, 2.2 and 2.25. A bond to O is broken or made if it passes that by 0.15 Å on both sides. Coordinates are in Å from the O, the vacant site, the H or the middle of two H.", "film's_making": "The film is modelled by 8 cubic, periodic and stoichiometric cells of 180 atoms, with no surface and no hydrogen of their own. A learned potential cooled each from a melt, at 10 K/ps from 1,900 to 700 K, at no pressure. r²SCAN relaxed the cells to zero pressure, though a cube keeps a shear stress of about 1 GPa, and aged them: it put a vacancy (neutral, and +2) or a proton at each O, or a hydride beside each metal atom, relaxed, undid that and relaxed again, and kept any form that was over 0.04 eV lower with no O–O or metal–metal bond. A wider search can still find lower ones. A sputtered or ALD film isn't made so, and its structure may differ.", "known_errors": "At 34 sites r²SCAN's search was repeated with twice the effort and another seed. Of their 60 forms, 49 kept their energy within 0.05 eV. Seven came out lower, by up to 0.4 eV (about 30% of r²SCAN's gap), and four higher, by up to 0.75. Forms in five compositions were relaxed again in cells eight times as large, in r²SCAN at the lower cutoff and with no new search. Some bare vacancies then gave their electrons to the band, and fell by 0.4 to 1.5 eV (30% of r²SCAN's gap or more), so the small cell can hold forms that a film wouldn't. They were all three neutral ones whose filled level lay within 0.3 eV of the conduction edge, three of 13 from there to 0.7, and seven of nine at +1 within 0.6, but none of 13 deeper forms. With electrons kept at the defect, 39 levels moved by 0.05 eV (root mean square; 4% of that gap), and 81 formation energies by 0.06, but 20 others, in which more than five atoms move over 0.5 Å, by 0.18 (15%). At the same structures, 16 r²SCAN levels differed in VASP by 0.04 eV, and 40 formation energies by 0.07 (root mean squares; 3 and 5% of the gap). From each method's conduction edge, 29 levels lay on average 0.57 eV higher in r²SCAN than in the RPA with G₀W₀'s edge, and 0.40 higher in HSE06 (19 and 14% of G₀W₀'s gap). DD-PBE0's and HISS's differed from the RPA's by 2 and 5% of it (root mean squares), though their gaps are 17% wider. Those tests were made before the hydroxyl was searched at −1. With about twice the starts its energy stayed within 0.05 eV at 17 of 24 sites, fell at six, by up to 0.3 eV (about 25% of r²SCAN's gap), and rose at one, by 0.4. A site then also starts from the whole cell's other minima, which lowered about one in eight, by a median of 0.3 eV and up to 1.2. Others may be missed by as much. In cells eight times as large, 20 forms with two electrons trapped beside one H were relaxed again too. Five of the nine whose filled level lay over r²SCAN's conduction edge or within 0.3 eV of it gave them to the band, but none of 11 deeper ones. With their electrons kept, their levels moved by 0.05 eV (root mean square; 3% of r²SCAN's gap). With the hydroxyl, 13 r²SCAN levels differed in VASP by 0.02 eV (2% of the gap), and 11 lay on average 0.57 eV over the RPA's, HSE06's 0.36 over, DD-PBE0's 0.04 under and HISS's 0.06 over (19, 12, 1 and 2% of G₀W₀'s gap). The correction for images puts its whole charge at the H, which by a model of two point charges lowers its level by about 0.02 eV.", "lab_check": "We found no measured thermodynamic level or formation energy of this defect in an amorphous film, so those and their trends with composition are unchecked. r²SCAN and HSE06 make H a shallow donor in crystalline ZnO, In₂O₃ and β-Ga₂O₃, as H or muonium is observed to be, while DD-PBE0 and HISS put its (+1/−1) level 0.3 eV under β-Ga₂O₃'s conduction edge. In dense amorphous InGaZnO₄ each method makes the lowest H⁺ stabler than the lowest H⁻ up to the conduction edge, in all eight cells, and in HSE06 no neutral atom was stable at any of 58 sites, as measured carriers and muons imply. A hydroxyl beside two trapped electrons, which was searched after that check, is stabler than the cell's lowest H⁺ at the edge in one of them in DD-PBE0 and HISS, and in none in r²SCAN or HSE06. With no bar set, H⁻'s filled level there (at the 50 or so sites where it stood out from the valence band) was on average 27% shallower in HSE06 than a measured state that grows with H but may be OH's, and 3 to 6% deeper in HISS and DD-PBE0. Five of hydrogen's harmonic wavenumbers in crystalline ZnO and In₂O₃ were 5.3% from measured ones in r²SCAN (root mean square, with the stretches' anharmonicity taken out), which just misses our bar of 5%. HSE06's gap of amorphous InGaZnO₄ is 21% under measured ones, and DD-PBE0's and HISS's are 8 to 9% over.", "cell": {"atoms": "In54 Ga18 O108", "side_Å": 13.26, "film's_density_g/cm³": 6.51}, "site": "cell 7, site 162, an O that was chosen at random, apart from its cell's others", "cell's_gap_eV": {"r²SCAN": 1.27, "HSE06": 2.28, "DD-PBE0": 3.02, "HISS": 3.25, "HSE06, relaxed": 2.34}, "calculated_static_permittivity_in_the_correction": 15.0, "charges": [{"charge": "+1", "starting_structures": "58, of which 18 went to another place or bonding", "hydrogen_is": "a hydroxyl", "hydrogen": [{"nearest_O_Å": 0.979, "next_O_Å": 1.89, "between_those_O_Å": 2.81, "nearest_O's_metals": "Ga at 2.00 Å (6 O), In at 2.14 Å (6 O)", "Bader_charge_e": 0.6}], "from_the_chosen_site_Å": 3.31, "film's_change": {"furthest_move": "In by 1.17 Å", "move_over_0.5_Å": "1 In, 3 O and 1 Ga", "bonds_broken": "3 In–O and 2 Ga–O", "bonds_made": "2 In–O and 1 Ga–O"}, "atoms_within_3.5_Å_xyz": "H 0.00 0.00 0.00; O -0.83 0.39 -0.34; O 1.37 -0.37 1.24; Ga -2.28 -0.91 0.14; In -0.21 1.08 -2.27; O 1.80 1.27 -1.28; O -1.09 -2.31 0.57; O 1.22 -1.74 -1.54; Ga 1.78 1.38 1.44; In -0.12 -1.41 2.30; O 0.74 2.73 0.78; Ga 2.47 -0.39 -1.65; O -2.26 -0.51 2.15; Ga -1.07 2.92 0.63; O -2.69 -1.49 -1.66", "H's_wavenumbers_cm⁻¹": [3468, 1144, 735], "formation_energy_eV": {"r²SCAN": -1.11, "HSE06": -0.88, "DD-PBE0": -0.56, "HISS": -0.41, "HSE06, relaxed": -0.85}, "of_which_the_images'_correction_in_r²SCAN_eV": 0.07, "to_add_for_a_free_energy_eV": {"for its H, against 0.05 bar of H₂": {"100 °C": 0.45}}}, {"charge": "0", "searched_without": "any start from the hydroxyl beside trapped electrons, which with one electron may be a form too, and the lowest", "starting_structures": "2, of which 2 gave electrons to the conduction band", "no_form": "r²SCAN found none here, and the hybrids weren't tried."}, {"charge": "−1", "searched_as": "H⁻ on metal", "starting_structures": "45, of which 23 gave electrons to the conduction band and 5 went to another place or bonding", "hydrogen_is": "H on metal", "hydrogen": [{"nearest_O_Å": 2.318, "its_metals": "In at 1.84 Å (5 O), In at 2.31 Å (6 O)", "Bader_charge_e": -0.43}], "from_the_chosen_site_Å": 2.22, "film's_change": {"furthest_move": "O by 0.42 Å", "bonds_broken": "1 In–O", "bonds_made": "1 In–O"}, "atoms_within_3.5_Å_xyz": "H 0.00 0.00 0.00; In 0.47 -1.77 0.22; In -1.47 0.52 1.71; O -0.73 -0.01 -2.20; O 0.34 -0.39 2.30; Ga -0.65 1.73 -1.49; O 2.20 -0.98 -0.65; O -2.33 -0.99 0.22; O -1.85 1.82 -0.07; Ga 2.30 0.81 -0.90; O 1.11 2.17 -1.28; Ga -1.98 -1.41 -1.64; O 2.35 1.73 0.99; O -0.70 -2.77 -1.36; O -0.34 -3.00 1.71", "H's_wavenumbers_cm⁻¹": [1339, 906, 760], "highest_filled_Kohn–Sham_level_with_over_8%_on_H,_where_near_or_over_the_valence_edge_eV": {"r²SCAN": -0.3, "HSE06": -0.98, "DD-PBE0": -1.69, "HISS": -1.67, "HSE06, relaxed": -1.16}, "formation_energy_eV": {"r²SCAN": 2.59, "HSE06": 2.45, "DD-PBE0": 2.13, "HISS": 2.11, "HSE06, relaxed": 2.4}, "of_which_the_images'_correction_in_r²SCAN_eV": 0.09, "a_lower_form_one_hop_away": {"hop": "H moves among the metals", "barrier_in_r²SCAN_eV": 0.47, "formation_energy_eV": {"r²SCAN": 1.2, "HSE06": 1.03, "DD-PBE0": 0.7, "HISS": 0.52, "HSE06, relaxed": 1.01}}, "to_add_for_a_free_energy_eV": {"for its H, against 0.05 bar of H₂": {"100 °C": 0.3, "250 °C": 0.42}}}, {"charge": "−1", "searched_as": "a hydroxyl beside two trapped electrons", "starting_structures": "97, of which 78 gave electrons to the conduction band, 4 trapped their charge elsewhere in the film and 5 went to another place or bonding. The structure given was relaxed from a minimum of another search in this cell", "hydrogen_is": "a hydroxyl", "hydrogen": [{"nearest_O_Å": 0.984, "next_O_Å": 1.8, "between_those_O_Å": 2.65, "nearest_O's_metals": "In at 2.18 Å (6 O), In at 2.19 Å (6 O), In at 2.39 Å (6 O)", "Bader_charge_e": 0.63}], "trapped_electrons": {"of_the_highest_filled_level": "In with 4 O has 24% (and gains 0.73 e), Ga with 4 O has 11% (and gains 0.35 e)", "closest_of_those_metals": "In–Ga at 2.68 Å, against 3.83 in the perfect film"}, "from_the_chosen_site_Å": 3.38, "film's_change": {"furthest_move": "O by 2.22 Å", "move_over_0.5_Å": "3 O and 2 In", "bonds_broken": "4 In–O and 2 Ga–O", "bonds_made": "4 In–O"}, "atoms_within_3.5_Å_xyz": "H 0.00 0.00 0.00; O 0.12 -0.27 0.94; O -0.94 1.11 -1.06; In 0.64 1.48 2.13; In -1.99 -0.59 -1.97; In 1.56 -1.66 1.81; O 2.48 1.48 -0.73; In -2.50 1.71 0.29; In -1.66 -0.50 2.52; O 1.71 -1.21 -2.34; O -1.49 1.68 2.31; O -3.08 -0.20 0.97; O 0.54 -3.24 0.47; Ga 1.32 2.89 -1.06; O 0.95 3.15 0.83; O 2.98 -1.68 0.14; O 0.40 -0.53 3.42", "H's_wavenumbers_cm⁻¹": [3374, 921, 807], "trapped_electrons'_Kohn–Sham_level_eV": {"r²SCAN": -0.06, "HSE06": -0.52, "DD-PBE0": -1.19, "HISS": -0.98, "HSE06, relaxed": -0.7}, "formation_energy_eV": {"r²SCAN": 1.44, "HSE06": 1.33, "DD-PBE0": 1.02, "HISS": 1.08, "HSE06, relaxed": 1.28}, "of_which_the_images'_correction_in_r²SCAN_eV": 0.07, "to_add_for_a_free_energy_eV": {"for its H, against 0.05 bar of H₂": {"100 °C": 0.43}}, "relaxed_at_+1,_in_r²SCAN_at_the_lower_cutoff": {"over_the_form_given_at_+1_eV": 1.48, "film's_furthest_atom_from_its_first_place_Å": 2.46}}], "level_(+1/−1)_from_the_conduction_edge_eV": {"r²SCAN": 1.28, "HSE06": 1.11, "DD-PBE0": 0.79, "HISS": 0.75, "HSE06, relaxed": 1.07}, "that_level_with_each_form_at_−1_eV": {"searched as H⁻ on metal": {"r²SCAN": 1.85, "HSE06": 1.67, "DD-PBE0": 1.34, "HISS": 1.26, "HSE06, relaxed": 1.63}, "searched as a hydroxyl beside two trapped electrons": {"r²SCAN": 1.28, "HSE06": 1.11, "DD-PBE0": 0.79, "HISS": 0.75, "HSE06, relaxed": 1.07}}, "that_level_with_the_lower_forms_one_hop_away_eV": {"r²SCAN": 1.16, "HSE06": 0.96, "DD-PBE0": 0.63, "HISS": 0.46, "HSE06, relaxed": 0.93}, "stable_charge_at_the_conduction_edge,_before_any_hop": {"r²SCAN": "+1", "HSE06": "+1", "DD-PBE0": "+1", "HISS": "+1", "HSE06, relaxed": "+1"}, "those_methods_agree_on_it": true, "repeats": [{"method": "r²SCAN in VASP 6.6.1, with its usual PAW potentials (In_d, Ga_d, Zn, O and H), at 600 eV and at the same k-point and structures. Where a filled level lies within 0.5 eV of the conduction edge, the lower of a singlet and a triplet is taken. A charged cell's PBEsol start warns of BRMIX, as it begins from neutral atoms. The gases, the alignment, the gap and the edge are VASP's own, the last two from a run at Γ alone.", "cell's_gap_eV": 1.24, "formation_energy_by_charge,_with_the_first_form_at_−1_eV": {"+1": -1.11, "−1": 2.61}, "level_(+1/−1)_with_the_first_form_at_−1,_from_the_conduction_edge_eV": 1.86}], "notes": ["At charge +1, the film doesn't go back once the defect is undone, but in r²SCAN stays 0.06 eV over where it began.", "In the first form at −1, in r²SCAN, the highest filled level lies over the conduction edge or within 0.3 eV of it, so in a larger cell the band may take its electrons.", "In the second form at −1, in r²SCAN, the highest filled level lies over the conduction edge or within 0.3 eV of it, so in a larger cell the band may take its electrons.", "In the second form at −1, the film doesn't go back once the defect is undone, but in r²SCAN stays 2.27 eV over where it began."], "note_on_the_runs": "A run of rough relaxations has up to four, with the time of all and the steps of the longest.", "run_times": ["rough r²SCAN relaxations of a search, in our DFT code, 29 runs (180 to 181 atoms): 56 to 798 s each on 8 vCPUs (AMD EPYC, Intel Xeon).", "relaxations with a learned potential, and not DFT, 2 runs (181 atoms): 8 to 9 s each on one shared H100.", "rough r²SCAN relaxations of a search, in our DFT code, 30 runs (180 to 181 atoms): 142 to 3,168 s each on 4 vCPUs (AMD EPYC, Intel Xeon).", "r²SCAN relaxation and single point, in our DFT code, 5 runs (180 to 181 atoms): 218 to 285 s each on 8 vCPUs (AMD EPYC).", "single points in HSE06, DD-PBE0, HISS, with the search for lower states, in our DFT code, 3 runs (181 atoms): 43 to 48 s each on one H100.", "HSE06 relaxation and single point, in our DFT code, 3 runs (181 atoms): 25 to 26 s each on one H100.", "r²SCAN force constants by finite differences, in our DFT code, 3 runs (181 atoms): 359 to 735 s each on 8 vCPUs (AMD EPYC, Intel Xeon).", "the molecule H₂ in each method, in our DFT code (2 atoms): 44 s on one H200.", "rough r²SCAN relaxations of a search, in our DFT code (180 atoms): 9 s on one H200.", "r²SCAN relaxation and single point, in our DFT code (180 atoms): 24 s on one H200.", "single points in HSE06, DD-PBE0, HISS, with the search for lower states, in our DFT code (180 atoms): 54 s on one H200.", "HSE06 relaxation and single point, in our DFT code (180 atoms): 24 s on one H200.", "single points in r²SCAN, HSE06, DD-PBE0, HISS, with the search for lower states, in our DFT code (180 atoms): 154 s on one H200.", "single points in HSE06, with the search for lower states, in our DFT code (180 atoms): 47 s on one H200."]}